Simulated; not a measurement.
{"material": "amorphous Be₂P₂O₇ on 4H-SiC", "family": "amorphous insulators on GaN and silicon carbide", "design": {"channel": "4H-SiC", "host": "P", "guest": "Be", "share": 0.5, "nitrogen": 0}, "what": "one periodic stack of amorphous Be₂P₂O₇ and 4H-SiC(0001), with two interfaces", "formula": "Be20C120H24O82P20Si120", "method": "Quenched from the melt with the learned potential PET-MAD, and partly relaxed in r²SCAN with the channel's inner planes held. The barriers use this stack's line-up, HSE06 edges for the channel, and dielectric-dependent PBE0 edges for the vibrating glass. The channel is two mirrored halves, whose backs are capped with hydrogen and face each other across a gap.", "check_against_measurements": {"summary": "Barriers for holes were compared with 18 photoemission values from three groups, mostly of simple oxides on GaN. A change of insulator within one group's values was 0.63 eV off, against 1.03 eV for predicting no change, but among the metal oxides alone it was hardly better than predicting no change. Barriers for electrons failed the same check (1.6 eV off, no better than no change), and oxynitrides, the interface's own dipole and the other properties are unchecked.", "properties": {"barrier for holes": {"bar": "missed, with an error in a change of 0.63 eV, where 0.5 was allowed and predicting no change gives 1.03", "least_change_taken_as_resolved": "0.65 eV"}}, "failed": {"barrier for electrons": "an error in a change of 1.63 eV, against a bar of 0.50 and 1.60 for predicting no change"}}, "known_limit": "Against 12 measured cases on GaN and SiC, ten of this method's conduction edges were within about 0.8 eV, as often high as low. MgO's was about 3 eV too low, and that of an oxide of Al and Ti 1.5 eV too high. So a change in the barrier for electrons between insulators was no better than predicting none.", "caveats": ["By our own rule, a cell is partly crystallised if its cations' strongest Bragg peak is over half a perfect crystal's. Glassy ones have 0.15 to 0.4 of it, and some lie between.", "The hybrid's gaps of these glasses can miss those of real films by about 2 eV either way. Silica's is 9.9 eV against a measured 8.9 (Afanas'ev and Stesmans, 2000), and MgO's barriers on GaN are 2.3 eV for holes and 0.1 for electrons, against a measured 1.2 and 2.8 (Supardan and colleagues, 2019)."], "quench_ps": 13.8, "partly_crystallised": false, "strongest_bragg_peak_of_the_cations": 0.212, "barriers_ev": {"electrons": 2.406, "holes": 4.084}, "r2scan_gap_at_one_k_point_ev": 2.325, "largest_force_left_ev_angstrom": 0.085, "structure_from_learned_potential": {"lattice_angstrom": [[9.228, 5.328, 0.0], [-9.228, 5.328, 0.0], [0.0, 0.0, 45.689]], "sites_fractional": [["Si", 0.993, 0.4918, 0.6006], ["Si", 0.1598, 0.8325, 0.6006], ["Si", 0.0052, 0.0075, 0.6011], ["Si", 0.1706, 0.3354, 0.6003], ["Si", 0.3344, 0.6718, 0.5984], ["Si", 0.3314, 0.1697, 0.5989], ["Si", 0.5008, 0.5034, 0.5967], ["Si", 0.6663, 0.8322, 0.5983], ["Si", 0.5004, 0.0037, 0.6009], ["Si", 0.6571, 0.3331, 0.6006], ["Si", 0.831, 0.6689, 0.5986], ["Si", 0.8323, 0.1686, 0.599], ["C", 0.1617, 0.6639, 0.5874], ["C", 0.3309, 0.9998, 0.587], ["C", 0.1676, 0.1706, 0.585], ["C", 0.3333, 0.504, 0.5859], ["C", 0.5016, 0.8373, 0.5859], ["C", 0.4964, 0.3352, 0.5846], ["C", 0.6668, 0.6684, 0.5839], ["C", 0.8329, 0.0011, 0.5872], ["C", 0.6658, 0.17, 0.5863], ["C", 0.8304, 0.4999, 0.5874], ["C", 0.9966, 0.8356, 0.5862], ["C", 0.0016, 0.3329, 0.586], ["Si", 0.1652, 0.6658, 0.5452], ["Si", 0.3328, 0.9999, 0.5453], ["Si", 0.1667, 0.1673, 0.5445], ["Si", 0.3329, 0.5002, 0.5444], ["Si", 0.5005, 0.8344, 0.5445], ["Si", 0.4993, 0.3333, 0.544], ["Si", 0.667, 0.6671, 0.5435], ["Si", 0.8335, 0.0003, 0.545], ["Si", 0.6663, 0.1673, 0.545], ["Si", 0.8329, 0.4998, 0.5451], ["Si", 0.9995, 0.8341, 0.5449], ["Si", 0.0005, 0.3332, 0.5447], ["C", 0.1667, 0.5, 0.531], ["C", 0.3333, 0.8333, 0.531], ["C", 0.1667, 1.0, 0.531], ["C", 0.3333, 0.3333, 0.531], ["C", 0.5, 0.6667, 0.531], ["C", 0.5, 0.1667, 0.531], ["C", 0.6667, 0.5, 0.531], ["C", 0.8333, 0.8333, 0.531], ["C", 0.6667, 1.0, 0.531], ["C", 0.8333, 0.3333, 0.531], ["C", 0.0, 0.6667, 0.531], ["C", 0.0, 0.1667, 0.531], ["Si", 0.1667, 0.5, 0.4896], ["Si", 0.3333, 0.8333, 0.4896], ["Si", 0.1667, 1.0, 0.4896], ["Si", 0.3333, 0.3333, 0.4896], ["Si", 0.5, 0.6667, 0.4896], ["Si", 0.5, 0.1667, 0.4896], ["Si", 0.6667, 0.5, 0.4896], ["Si", 0.8333, 0.8333, 0.4896], ["Si", 0.6667, 1.0, 0.4896], ["Si", 0.8333, 0.3333, 0.4896], ["Si", 0.0, 0.6667, 0.4896], ["Si", 0.0, 0.1667, 0.4896], ["C", 0.1667, 0.6667, 0.4758], ["C", 0.3333, 0.0, 0.4758], ["C", 0.1667, 0.1667, 0.4758], ["C", 0.3333, 0.5, 0.4758], ["C", 0.5, 0.8333, 0.4758], ["C", 0.5, 0.3333, 0.4758], ["C", 0.6667, 0.6667, 0.4758], ["C", 0.8333, 0.0, 0.4758], ["C", 0.6667, 0.1667, 0.4758], ["C", 0.8333, 0.5, 0.4758], ["C", 0.0, 0.8333, 0.4758], ["C", 0.0, 0.3333, 0.4758], ["Si", 0.1667, 0.6667, 0.4345], ["Si", 0.3333, 0.0, 0.4345], ["Si", 0.1667, 0.1667, 0.4345], ["Si", 0.3333, 0.5, 0.4345], ["Si", 0.5, 0.8333, 0.4345], ["Si", 0.5, 0.3333, 0.4345], ["Si", 0.6667, 0.6667, 0.4345], ["Si", 0.8333, 0.0, 0.4345], ["Si", 0.6667, 0.1667, 0.4345], ["Si", 0.8333, 0.5, 0.4345], ["Si", 0.0, 0.8333, 0.4345], ["Si", 0.0, 0.3333, 0.4345], ["C", 1.0, 0.5, 0.4208], ["C", 0.1667, 0.8333, 0.4208], ["C", 0.0, 0.0, 0.4208], ["C", 0.1667, 0.3333, 0.4208], ["C", 0.3333, 0.6667, 0.4208], ["C", 0.3333, 0.1667, 0.4208], ["C", 0.5, 0.5, 0.4208], ["C", 0.6667, 0.8333, 0.4208], ["C", 0.5, 1.0, 0.4208], ["C", 0.6667, 0.3333, 0.4208], ["C", 0.8333, 0.6667, 0.4208], ["C", 0.8333, 0.1667, 0.4208], ["Si", 1.0, 0.5, 0.3794], ["Si", 0.1667, 0.8333, 0.3794], ["Si", 0.0, 0.0, 0.3794], ["Si", 0.1667, 0.3333, 0.3794], ["Si", 0.3333, 0.6667, 0.3794], ["Si", 0.3333, 0.1667, 0.3794], ["Si", 0.5, 0.5, 0.3794], ["Si", 0.6667, 0.8333, 0.3794], ["Si", 0.5, 1.0, 0.3794], ["Si", 0.6667, 0.3333, 0.3794], ["Si", 0.8333, 0.6667, 0.3794], ["Si", 0.8333, 0.1667, 0.3794], ["C", 0.1667, 0.6667, 0.3656], ["C", 0.3333, 0.0, 0.3656], ["C", 0.1667, 0.1667, 0.3656], ["C", 0.3333, 0.5, 0.3656], ["C", 0.5, 0.8333, 0.3656], ["C", 0.5, 0.3333, 0.3656], ["C", 0.6667, 0.6667, 0.3656], ["C", 0.8333, 0.0, 0.3656], ["C", 0.6667, 0.1667, 0.3656], ["C", 0.8333, 0.5, 0.3656], ["C", 0.0, 0.8333, 0.3656], ["C", 0.0, 0.3333, 0.3656], ["H", 0.1667, 0.6667, 0.3421], ["H", 0.3333, 0.0, 0.3421], ["H", 0.1667, 0.1667, 0.3421], ["H", 0.3333, 0.5, 0.3421], ["H", 0.5, 0.8333, 0.3421], ["H", 0.5, 0.3333, 0.3421], ["H", 0.6667, 0.6667, 0.3421], ["H", 0.8333, 0.0, 0.3421], ["H", 0.6667, 0.1667, 0.3421], ["H", 0.8333, 0.5, 0.3421], ["H", 0.0, 0.8333, 0.3421], ["H", 0.0, 0.3333, 0.3421], ["Si", 0.0034, 0.5054, 1.0], ["Si", 0.1684, 0.8306, 0.9979], ["Si", 0.0069, 0.0048, 0.9995], ["Si", 0.1645, 0.3433, 0.9969], ["Si", 0.3398, 0.6719, 0.0008], ["Si", 0.337, 0.1705, 0.0017], ["Si", 0.4993, 0.5003, 0.0024], ["Si", 0.6641, 0.8303, 0.9988], ["Si", 0.5046, 0.9978, 0.9999], ["Si", 0.6651, 0.3369, 0.0006], ["Si", 0.8317, 0.6725, 0.9979], ["Si", 0.8326, 0.1696, 0.0008], ["C", 0.1696, 0.6684, 0.0145], ["C", 0.3346, 0.0008, 0.0124], ["C", 0.1689, 0.1737, 0.0123], ["C", 0.3325, 0.5003, 0.0137], ["C", 0.5051, 0.8352, 0.0156], ["C", 0.5012, 0.335, 0.0157], ["C", 0.6661, 0.6677, 0.014], ["C", 0.835, 0.0006, 0.0117], ["C", 0.6673, 0.171, 0.0135], ["C", 0.8334, 0.5044, 0.0122], ["C", 0.0023, 0.8363, 0.0124], ["C", 0.9981, 0.3353, 0.0137], ["Si", 0.1674, 0.6673, 0.055], ["Si", 0.3332, 0.9992, 0.0545], ["Si", 0.1668, 0.1683, 0.0546], ["Si", 0.3326, 0.4998, 0.0549], ["Si", 0.501, 0.8333, 0.0556], ["Si", 0.5004, 0.3335, 0.0562], ["Si", 0.6665, 0.6672, 0.0551], ["Si", 0.8334, 0.9996, 0.0545], ["Si", 0.6667, 0.1676, 0.0551], ["Si", 0.8334, 0.5011, 0.0544], ["Si", 0.0005, 0.8337, 0.0543], ["Si", 0.0001, 0.334, 0.0549], ["C", 0.1667, 0.5, 0.0688], ["C", 0.3333, 0.8333, 0.0688], ["C", 0.1667, 1.0, 0.0688], ["C", 0.3333, 0.3333, 0.0688], ["C", 0.5, 0.6667, 0.0688], ["C", 0.5, 0.1667, 0.0688], ["C", 0.6667, 0.5, 0.0688], ["C", 0.8333, 0.8333, 0.0688], ["C", 0.6667, 1.0, 0.0688], ["C", 0.8333, 0.3333, 0.0688], ["C", 0.0, 0.6667, 0.0688], ["C", 0.0, 0.1667, 0.0688], ["Si", 0.1667, 0.5, 0.1102], ["Si", 0.3333, 0.8333, 0.1102], ["Si", 0.1667, 1.0, 0.1102], ["Si", 0.3333, 0.3333, 0.1102], ["Si", 0.5, 0.6667, 0.1102], ["Si", 0.5, 0.1667, 0.1102], ["Si", 0.6667, 0.5, 0.1102], ["Si", 0.8333, 0.8333, 0.1102], ["Si", 0.6667, 1.0, 0.1102], ["Si", 0.8333, 0.3333, 0.1102], ["Si", 0.0, 0.6667, 0.1102], ["Si", 0.0, 0.1667, 0.1102], ["C", 0.1667, 0.6667, 0.124], ["C", 0.3333, 0.0, 0.124], ["C", 0.1667, 0.1667, 0.124], ["C", 0.3333, 0.5, 0.124], ["C", 0.5, 0.8333, 0.124], ["C", 0.5, 0.3333, 0.124], ["C", 0.6667, 0.6667, 0.124], ["C", 0.8333, 0.0, 0.124], ["C", 0.6667, 0.1667, 0.124], ["C", 0.8333, 0.5, 0.124], ["C", 0.0, 0.8333, 0.124], ["C", 0.0, 0.3333, 0.124], ["Si", 0.1667, 0.6667, 0.1653], ["Si", 0.3333, 0.0, 0.1653], ["Si", 0.1667, 0.1667, 0.1653], ["Si", 0.3333, 0.5, 0.1653], ["Si", 0.5, 0.8333, 0.1653], ["Si", 0.5, 0.3333, 0.1653], ["Si", 0.6667, 0.6667, 0.1653], ["Si", 0.8333, 0.0, 0.1653], ["Si", 0.6667, 0.1667, 0.1653], ["Si", 0.8333, 0.5, 0.1653], ["Si", 0.0, 0.8333, 0.1653], ["Si", 0.0, 0.3333, 0.1653], ["C", 1.0, 0.5, 0.179], ["C", 0.1667, 0.8333, 0.179], ["C", 0.0, 0.0, 0.179], ["C", 0.1667, 0.3333, 0.179], ["C", 0.3333, 0.6667, 0.179], ["C", 0.3333, 0.1667, 0.179], ["C", 0.5, 0.5, 0.179], ["C", 0.6667, 0.8333, 0.179], ["C", 0.5, 1.0, 0.179], ["C", 0.6667, 0.3333, 0.179], ["C", 0.8333, 0.6667, 0.179], ["C", 0.8333, 0.1667, 0.179], ["Si", 1.0, 0.5, 0.2204], ["Si", 0.1667, 0.8333, 0.2204], ["Si", 0.0, 0.0, 0.2204], ["Si", 0.1667, 0.3333, 0.2204], ["Si", 0.3333, 0.6667, 0.2204], ["Si", 0.3333, 0.1667, 0.2204], ["Si", 0.5, 0.5, 0.2204], ["Si", 0.6667, 0.8333, 0.2204], ["Si", 0.5, 1.0, 0.2204], ["Si", 0.6667, 0.3333, 0.2204], ["Si", 0.8333, 0.6667, 0.2204], ["Si", 0.8333, 0.1667, 0.2204], ["C", 0.1667, 0.6667, 0.2342], ["C", 0.3333, 0.0, 0.2342], ["C", 0.1667, 0.1667, 0.2342], ["C", 0.3333, 0.5, 0.2342], ["C", 0.5, 0.8333, 0.2342], ["C", 0.5, 0.3333, 0.2342], ["C", 0.6667, 0.6667, 0.2342], ["C", 0.8333, 0.0, 0.2342], ["C", 0.6667, 0.1667, 0.2342], ["C", 0.8333, 0.5, 0.2342], ["C", 0.0, 0.8333, 0.2342], ["C", 0.0, 0.3333, 0.2342], ["H", 0.1667, 0.6667, 0.2577], ["H", 0.3333, 0.0, 0.2577], ["H", 0.1667, 0.1667, 0.2577], ["H", 0.3333, 0.5, 0.2577], ["H", 0.5, 0.8333, 0.2577], ["H", 0.5, 0.3333, 0.2577], ["H", 0.6667, 0.6667, 0.2577], ["H", 0.8333, 0.0, 0.2577], ["H", 0.6667, 0.1667, 0.2577], ["H", 0.8333, 0.5, 0.2577], ["H", 0.0, 0.8333, 0.2577], ["H", 0.0, 0.3333, 0.2577], ["O", 0.769, 0.7546, 0.9099], ["O", 0.03, 0.0181, 0.9623], ["O", 0.6437, 0.6439, 0.6797], ["O", 0.4625, 0.7335, 0.6836], ["P", 0.8915, 0.8397, 0.8884], ["O", 0.23, 0.1373, 0.7797], ["P", 0.9014, 0.3106, 0.6571], ["Be", 0.2479, 0.389, 0.7476], ["O", 0.4187, 0.1018, 0.8409], ["O", 0.0285, 0.942, 0.9101], ["O", 0.4398, 0.8753, 0.8301], ["O", 0.8391, 0.1798, 0.6352], ["O", 0.1864, 0.1965, 0.9216], ["O", 0.4638, 0.8451, 0.9191], ["P", 0.5198, 0.0068, 0.9095], ["O", 0.1393, 0.3373, 0.8069], ["P", 0.978, 0.6754, 0.7163], ["P", 0.5024, 0.1031, 0.7812], ["O", 0.5234, 0.5282, 0.6332], ["O", 0.3356, 0.4511, 0.6882], ["O", 0.4785, 0.3494, 0.9201], ["O", 0.6133, 0.1007, 0.8007], ["O", 0.8317, 0.8144, 0.7817], ["Be", 0.3296, 0.301, 0.9055], ["P", 0.9434, 0.8668, 0.7574], ["O", 0.9105, 0.0785, 0.9234], ["O", 0.447, 0.0835, 0.9193], ["P", 0.0491, 0.0669, 0.9304], ["Be", 0.4828, 0.2818, 0.6513], ["P", 0.9853, 0.5551, 0.8052], ["O", 0.5297, 0.055, 0.6954], ["O", 0.1047, 0.665, 0.7344], ["O", 0.0157, 0.3099, 0.6761], ["P", 0.3279, 0.7023, 0.6671], ["O", 0.5177, 0.6305, 0.731], ["O", 0.817, 0.6861, 0.9632], ["P", 0.4585, 0.6524, 0.7588], ["O", 0.9437, 0.3267, 0.9209], ["O", 0.3536, 0.6887, 0.6341], ["Be", 0.353, 0.1998, 0.754], ["P", 0.328, 0.3048, 0.6965], ["O", 0.822, 0.1683, 0.9644], ["O", 0.136, 0.435, 0.8566], ["O", 0.1767, 0.6026, 0.9235], ["O", 0.528, 0.9811, 0.9662], ["O", 0.3363, 0.9756, 0.7867], ["O", 0.4662, 0.3148, 0.6844], ["Be", 0.8396, 0.0137, 0.8436], ["O", 0.9685, 0.9911, 0.7399], ["O", 0.0869, 0.8735, 0.7705], ["O", 0.6551, 0.8149, 0.9622], ["O", 0.0469, 0.666, 0.8284], ["P", 0.1694, 0.5907, 0.7529], ["O", 0.3176, 0.3758, 0.8782], ["Be", 0.0879, 0.4478, 0.9418], ["O", 0.1486, 0.3611, 0.9623], ["P", 0.4952, 0.3375, 0.9524], ["P", 0.0387, 0.3318, 0.8313], ["O", 0.1882, 0.336, 0.636], ["O", 0.7779, 0.2958, 0.6751], ["O", 0.949, 0.4011, 0.8193], ["P", 0.8429, 0.1778, 0.9314], ["O", 0.1356, 0.5898, 0.7855], ["O", 0.132, 0.8169, 0.6349], ["O", 0.3644, 0.6888, 0.9662], ["Be", 0.496, 0.8303, 0.9538], ["O", 0.3386, 0.6992, 0.7508], ["O", 0.8964, 0.7224, 0.7375], ["O", 0.3617, 0.2005, 0.9654], ["O", 0.1637, 0.811, 0.9631], ["O", 0.6335, 0.3362, 0.9634], ["O", 0.3321, 0.188, 0.6349], ["O", 0.0576, 0.7886, 0.6935], ["O", 0.3155, 0.3082, 0.7316], ["O", 0.8764, 0.5288, 0.7052], ["O", 0.5086, 0.0077, 0.6358], ["O", 0.7989, 0.6642, 0.6354], ["Be", 0.3016, 0.4505, 0.806], ["O", 0.623, 0.3286, 0.6349], ["Be", 0.096, 0.8114, 0.8487], ["O", 0.3609, 0.6321, 0.8808], ["O", 0.9543, 0.7677, 0.87], ["Be", 0.7403, 0.7453, 0.9445], ["Be", 0.7155, 0.8392, 0.7953], ["O", 0.86, 0.9393, 0.8699], ["P", 0.6604, 0.6615, 0.6474], ["O", 0.6424, 0.2841, 0.7238], ["Be", 0.1799, 0.4137, 0.6681], ["Be", 0.4954, 0.6162, 0.696], ["P", 0.1971, 0.9936, 0.7931], ["Be", 0.3186, 0.6902, 0.9081], ["O", 0.559, 0.7579, 0.7804], ["O", 0.2478, 0.8574, 0.8648], ["O", 0.5002, 0.4755, 0.9659], ["P", 0.3079, 0.4968, 0.8634], ["O", 0.8747, 0.534, 0.784], ["O", 0.1313, 0.9491, 0.8226], ["O", 0.9657, 0.4516, 0.6365], ["O", 0.3599, 0.4961, 0.773], ["O", 0.6964, 0.0956, 0.9153], ["O", 0.7232, 0.9382, 0.8197], ["P", 0.3961, 0.9611, 0.8514], ["Be", 0.5923, 0.9645, 0.8181], ["Be", 0.1698, 0.1691, 0.6486], ["O", 0.3678, 0.1107, 0.727], ["O", 0.9357, 0.1841, 0.8421], ["Be", 0.1317, 0.6688, 0.9487], ["O", 0.5261, 0.9947, 0.8755], ["O", 0.0336, 0.0353, 0.6354], ["P", 0.5179, 0.1288, 0.7224], ["O", 0.0172, 0.5182, 0.9646], ["O", 0.3801, 0.5273, 0.8331], ["O", 0.4972, 0.2391, 0.7752], ["O", 0.6652, 0.8011, 0.6349], ["O", 0.1897, 0.5684, 0.675], ["Be", 0.4656, 0.9821, 0.6669], ["O", 0.5358, 0.0488, 0.7505], ["Be", 0.761, 0.3688, 0.702], ["O", 0.1399, 0.4453, 0.7412], ["O", 0.3107, 0.8369, 0.6729], ["O", 0.1926, 0.1828, 0.6833], ["Be", 0.1547, 0.8195, 0.6665]]}, "structure_after_r2scan": {"lattice_angstrom": [[9.228, 5.328, 0.0], [-9.228, 5.328, 0.0], [0.0, 0.0, 45.689]], "sites_fractional": [["Si", 0.9919, 0.4889, 0.6008], ["Si", 0.1587, 0.8297, 0.6009], ["Si", 0.0043, 0.0046, 0.6011], ["Si", 0.1695, 0.3327, 0.6006], ["Si", 0.3334, 0.6687, 0.5987], ["Si", 0.3306, 0.167, 0.599], ["Si", 0.4999, 0.5009, 0.5968], ["Si", 0.6656, 0.8297, 0.5986], ["Si", 0.4994, 0.0009, 0.6011], ["Si", 0.6564, 0.3304, 0.6007], ["Si", 0.8306, 0.6666, 0.5987], ["Si", 0.8314, 0.1655, 0.5988], ["C", 0.1613, 0.6616, 0.5877], ["C", 0.3301, 0.9975, 0.5872], ["C", 0.1669, 0.1684, 0.5851], ["C", 0.3325, 0.5016, 0.5861], ["C", 0.5005, 0.8345, 0.5863], ["C", 0.4958, 0.333, 0.5847], ["C", 0.6663, 0.6662, 0.584], ["C", 0.8319, 0.9984, 0.5872], ["C", 0.6651, 0.1674, 0.5865], ["C", 0.83, 0.4978, 0.5875], ["C", 0.9963, 0.8334, 0.5863], ["C", 0.0007, 0.3307, 0.5861], ["Si", 0.1651, 0.6652, 0.5453], ["Si", 0.3325, 0.9994, 0.5454], ["Si", 0.1667, 0.167, 0.5445], ["Si", 0.3327, 0.4997, 0.5445], ["Si", 0.5005, 0.834, 0.5447], ["Si", 0.4991, 0.3329, 0.5441], ["Si", 0.6669, 0.6668, 0.5436], ["Si", 0.8332, 0.9996, 0.5451], ["Si", 0.666, 0.1668, 0.545], ["Si", 0.8328, 0.4994, 0.5452], ["Si", 0.9994, 0.8337, 0.545], ["Si", 0.0005, 0.3329, 0.5448], ["C", 0.1667, 0.5, 0.531], ["C", 0.3333, 0.8333, 0.531], ["C", 0.1667, 1.0, 0.531], ["C", 0.3333, 0.3333, 0.531], ["C", 0.5, 0.6667, 0.531], ["C", 0.5, 0.1667, 0.531], ["C", 0.6667, 0.5, 0.531], ["C", 0.8333, 0.8333, 0.531], ["C", 0.6667, 1.0, 0.531], ["C", 0.8333, 0.3333, 0.531], ["C", 0.0, 0.6667, 0.531], ["C", 0.0, 0.1667, 0.531], ["Si", 0.1667, 0.5, 0.4896], ["Si", 0.3333, 0.8333, 0.4896], ["Si", 0.1667, 1.0, 0.4896], ["Si", 0.3333, 0.3333, 0.4896], ["Si", 0.5, 0.6667, 0.4896], ["Si", 0.5, 0.1667, 0.4896], ["Si", 0.6667, 0.5, 0.4896], ["Si", 0.8333, 0.8333, 0.4896], ["Si", 0.6667, 1.0, 0.4896], ["Si", 0.8333, 0.3333, 0.4896], ["Si", 0.0, 0.6667, 0.4896], ["Si", 0.0, 0.1667, 0.4896], ["C", 0.1667, 0.6667, 0.4758], ["C", 0.3333, 0.0, 0.4758], ["C", 0.1667, 0.1667, 0.4758], ["C", 0.3333, 0.5, 0.4758], ["C", 0.5, 0.8333, 0.4758], ["C", 0.5, 0.3333, 0.4758], ["C", 0.6667, 0.6667, 0.4758], ["C", 0.8333, 0.0, 0.4758], ["C", 0.6667, 0.1667, 0.4758], ["C", 0.8333, 0.5, 0.4758], ["C", 0.0, 0.8333, 0.4758], ["C", 0.0, 0.3333, 0.4758], ["Si", 0.1667, 0.6667, 0.4345], ["Si", 0.3333, 0.0, 0.4345], ["Si", 0.1667, 0.1667, 0.4345], ["Si", 0.3333, 0.5, 0.4345], ["Si", 0.5, 0.8333, 0.4345], ["Si", 0.5, 0.3333, 0.4345], ["Si", 0.6667, 0.6667, 0.4345], ["Si", 0.8333, 0.0, 0.4345], ["Si", 0.6667, 0.1667, 0.4345], ["Si", 0.8333, 0.5, 0.4345], ["Si", 0.0, 0.8333, 0.4345], ["Si", 0.0, 0.3333, 0.4345], ["C", 1.0, 0.5, 0.4208], ["C", 0.1667, 0.8333, 0.4208], ["C", 0.0, 0.0, 0.4208], ["C", 0.1667, 0.3333, 0.4208], ["C", 0.3333, 0.6667, 0.4208], ["C", 0.3333, 0.1667, 0.4208], ["C", 0.5, 0.5, 0.4208], ["C", 0.6667, 0.8333, 0.4208], ["C", 0.5, 1.0, 0.4208], ["C", 0.6667, 0.3333, 0.4208], ["C", 0.8333, 0.6667, 0.4208], ["C", 0.8333, 0.1667, 0.4208], ["Si", 1.0, 0.5, 0.3794], ["Si", 0.1667, 0.8333, 0.3794], ["Si", 0.0, 0.0, 0.3794], ["Si", 0.1667, 0.3333, 0.3794], ["Si", 0.3333, 0.6667, 0.3794], ["Si", 0.3333, 0.1667, 0.3794], ["Si", 0.5, 0.5, 0.3794], ["Si", 0.6667, 0.8333, 0.3794], ["Si", 0.5, 1.0, 0.3794], ["Si", 0.6667, 0.3333, 0.3794], ["Si", 0.8333, 0.6667, 0.3794], ["Si", 0.8333, 0.1667, 0.3794], ["C", 0.1667, 0.6667, 0.3656], ["C", 0.3333, 0.0, 0.3656], ["C", 0.1667, 0.1667, 0.3656], ["C", 0.3333, 0.5, 0.3656], ["C", 0.5, 0.8333, 0.3656], ["C", 0.5, 0.3333, 0.3656], ["C", 0.6667, 0.6667, 0.3656], ["C", 0.8333, 0.0, 0.3656], ["C", 0.6667, 0.1667, 0.3656], ["C", 0.8333, 0.5, 0.3656], ["C", 0.0, 0.8333, 0.3656], ["C", 0.0, 0.3333, 0.3656], ["H", 0.1667, 0.6667, 0.3421], ["H", 0.3333, 0.0, 0.3421], ["H", 0.1667, 0.1667, 0.3421], ["H", 0.3333, 0.5, 0.3421], ["H", 0.5, 0.8333, 0.3421], ["H", 0.5, 0.3333, 0.3421], ["H", 0.6667, 0.6667, 0.3421], ["H", 0.8333, 0.0, 0.3421], ["H", 0.6667, 0.1667, 0.3421], ["H", 0.8333, 0.5, 0.3421], ["H", 0.0, 0.8333, 0.3421], ["H", 0.0, 0.3333, 0.3421], ["Si", 0.0031, 0.5034, 0.0003], ["Si", 0.168, 0.8288, 0.9981], ["Si", 0.007, 0.0031, 0.9999], ["Si", 0.1643, 0.3409, 0.9973], ["Si", 0.3396, 0.6696, 0.0009], ["Si", 0.3366, 0.1686, 0.002], ["Si", 0.4993, 0.4986, 0.0025], ["Si", 0.6651, 0.8289, 0.9991], ["Si", 0.5041, 0.9959, 0.9999], ["Si", 0.6654, 0.335, 0.001], ["Si", 0.8322, 0.6708, 0.9985], ["Si", 0.8328, 0.1678, 0.001], ["C", 0.1696, 0.6667, 0.0145], ["C", 0.3347, 0.9992, 0.0124], ["C", 0.1689, 0.172, 0.0124], ["C", 0.3327, 0.4987, 0.0137], ["C", 0.505, 0.8338, 0.0156], ["C", 0.5013, 0.3336, 0.0158], ["C", 0.666, 0.6659, 0.0142], ["C", 0.8356, 0.9995, 0.0118], ["C", 0.6673, 0.1689, 0.0134], ["C", 0.8337, 0.5029, 0.0123], ["C", 0.0026, 0.8351, 0.0126], ["C", 0.9978, 0.3336, 0.0138], ["Si", 0.1674, 0.6669, 0.055], ["Si", 0.3331, 0.9989, 0.0544], ["Si", 0.1669, 0.168, 0.0546], ["Si", 0.3326, 0.4995, 0.055], ["Si", 0.5009, 0.833, 0.0556], ["Si", 0.5004, 0.3333, 0.0562], ["Si", 0.6662, 0.6668, 0.0552], ["Si", 0.8334, 0.9993, 0.0545], ["Si", 0.6666, 0.1672, 0.055], ["Si", 0.8334, 0.5007, 0.0545], ["Si", 0.0006, 0.8335, 0.0544], ["Si", 0.9999, 0.3336, 0.0549], ["C", 0.1667, 0.5, 0.0688], ["C", 0.3333, 0.8333, 0.0688], ["C", 0.1667, 1.0, 0.0688], ["C", 0.3333, 0.3333, 0.0688], ["C", 0.5, 0.6667, 0.0688], ["C", 0.5, 0.1667, 0.0688], ["C", 0.6667, 0.5, 0.0688], ["C", 0.8333, 0.8333, 0.0688], ["C", 0.6667, 1.0, 0.0688], ["C", 0.8333, 0.3333, 0.0688], ["C", 0.0, 0.6667, 0.0688], ["C", 0.0, 0.1667, 0.0688], ["Si", 0.1667, 0.5, 0.1102], ["Si", 0.3333, 0.8333, 0.1102], ["Si", 0.1667, 1.0, 0.1102], ["Si", 0.3333, 0.3333, 0.1102], ["Si", 0.5, 0.6667, 0.1102], ["Si", 0.5, 0.1667, 0.1102], ["Si", 0.6667, 0.5, 0.1102], ["Si", 0.8333, 0.8333, 0.1102], ["Si", 0.6667, 1.0, 0.1102], ["Si", 0.8333, 0.3333, 0.1102], ["Si", 0.0, 0.6667, 0.1102], ["Si", 0.0, 0.1667, 0.1102], ["C", 0.1667, 0.6667, 0.124], ["C", 0.3333, 0.0, 0.124], ["C", 0.1667, 0.1667, 0.124], ["C", 0.3333, 0.5, 0.124], ["C", 0.5, 0.8333, 0.124], ["C", 0.5, 0.3333, 0.124], ["C", 0.6667, 0.6667, 0.124], ["C", 0.8333, 0.0, 0.124], ["C", 0.6667, 0.1667, 0.124], ["C", 0.8333, 0.5, 0.124], ["C", 0.0, 0.8333, 0.124], ["C", 0.0, 0.3333, 0.124], ["Si", 0.1667, 0.6667, 0.1653], ["Si", 0.3333, 0.0, 0.1653], ["Si", 0.1667, 0.1667, 0.1653], ["Si", 0.3333, 0.5, 0.1653], ["Si", 0.5, 0.8333, 0.1653], ["Si", 0.5, 0.3333, 0.1653], ["Si", 0.6667, 0.6667, 0.1653], ["Si", 0.8333, 0.0, 0.1653], ["Si", 0.6667, 0.1667, 0.1653], ["Si", 0.8333, 0.5, 0.1653], ["Si", 0.0, 0.8333, 0.1653], ["Si", 0.0, 0.3333, 0.1653], ["C", 1.0, 0.5, 0.179], ["C", 0.1667, 0.8333, 0.179], ["C", 0.0, 0.0, 0.179], ["C", 0.1667, 0.3333, 0.179], ["C", 0.3333, 0.6667, 0.179], ["C", 0.3333, 0.1667, 0.179], ["C", 0.5, 0.5, 0.179], ["C", 0.6667, 0.8333, 0.179], ["C", 0.5, 1.0, 0.179], ["C", 0.6667, 0.3333, 0.179], ["C", 0.8333, 0.6667, 0.179], ["C", 0.8333, 0.1667, 0.179], ["Si", 1.0, 0.5, 0.2204], ["Si", 0.1667, 0.8333, 0.2204], ["Si", 0.0, 0.0, 0.2204], ["Si", 0.1667, 0.3333, 0.2204], ["Si", 0.3333, 0.6667, 0.2204], ["Si", 0.3333, 0.1667, 0.2204], ["Si", 0.5, 0.5, 0.2204], ["Si", 0.6667, 0.8333, 0.2204], ["Si", 0.5, 1.0, 0.2204], ["Si", 0.6667, 0.3333, 0.2204], ["Si", 0.8333, 0.6667, 0.2204], ["Si", 0.8333, 0.1667, 0.2204], ["C", 0.1667, 0.6667, 0.2342], ["C", 0.3333, 0.0, 0.2342], ["C", 0.1667, 0.1667, 0.2342], ["C", 0.3333, 0.5, 0.2342], ["C", 0.5, 0.8333, 0.2342], ["C", 0.5, 0.3333, 0.2342], ["C", 0.6667, 0.6667, 0.2342], ["C", 0.8333, 0.0, 0.2342], ["C", 0.6667, 0.1667, 0.2342], ["C", 0.8333, 0.5, 0.2342], ["C", 0.0, 0.8333, 0.2342], ["C", 0.0, 0.3333, 0.2342], ["H", 0.1667, 0.6667, 0.2577], ["H", 0.3333, 0.0, 0.2577], ["H", 0.1667, 0.1667, 0.2577], ["H", 0.3333, 0.5, 0.2577], ["H", 0.5, 0.8333, 0.2577], ["H", 0.5, 0.3333, 0.2577], ["H", 0.6667, 0.6667, 0.2577], ["H", 0.8333, 0.0, 0.2577], ["H", 0.6667, 0.1667, 0.2577], ["H", 0.8333, 0.5, 0.2577], ["H", 0.0, 0.8333, 0.2577], ["H", 0.0, 0.3333, 0.2577], ["O", 0.7713, 0.7446, 0.9105], ["O", 0.0322, 0.0163, 0.9626], ["O", 0.6448, 0.6387, 0.6798], ["O", 0.459, 0.7224, 0.6846], ["P", 0.8961, 0.8284, 0.8895], ["O", 0.2319, 0.1169, 0.7803], ["P", 0.8986, 0.3028, 0.6569], ["Be", 0.2544, 0.3746, 0.7488], ["O", 0.419, 0.0828, 0.8399], ["O", 0.0296, 0.9343, 0.9112], ["O", 0.4467, 0.8585, 0.8314], ["O", 0.8393, 0.1733, 0.6351], ["O", 0.188, 0.1902, 0.9212], ["O", 0.466, 0.8378, 0.9193], ["P", 0.5204, 0.9989, 0.9099], ["O", 0.1529, 0.3263, 0.8078], ["P", 0.98, 0.6538, 0.7175], ["P", 0.5031, 0.083, 0.7816], ["O", 0.523, 0.5243, 0.6335], ["O", 0.3352, 0.4404, 0.6893], ["O", 0.4817, 0.3427, 0.9204], ["O", 0.6151, 0.0819, 0.801], ["O", 0.8385, 0.8006, 0.7823], ["Be", 0.3336, 0.288, 0.9054], ["P", 0.9488, 0.8487, 0.7579], ["O", 0.9122, 0.0736, 0.9234], ["O", 0.4426, 0.0718, 0.9188], ["P", 0.0508, 0.0621, 0.9307], ["Be", 0.4821, 0.2755, 0.6513], ["P", 0.9889, 0.5376, 0.8066], ["O", 0.5314, 0.0327, 0.6963], ["O", 0.1106, 0.6511, 0.7357], ["O", 0.0113, 0.3018, 0.6765], ["P", 0.3263, 0.6918, 0.6675], ["O", 0.5212, 0.6177, 0.7312], ["O", 0.8184, 0.6842, 0.9638], ["P", 0.4656, 0.6394, 0.7594], ["O", 0.9438, 0.3219, 0.9209], ["O", 0.3523, 0.6796, 0.6347], ["Be", 0.3533, 0.179, 0.7541], ["P", 0.3273, 0.2937, 0.6967], ["O", 0.823, 0.1638, 0.9644], ["O", 0.1441, 0.4206, 0.8575], ["O", 0.1763, 0.5982, 0.9238], ["O", 0.5274, 0.9769, 0.9662], ["O", 0.3382, 0.9548, 0.7874], ["O", 0.465, 0.3018, 0.6849], ["Be", 0.848, 0.0005, 0.8437], ["O", 0.9774, 0.973, 0.74], ["O", 0.0903, 0.8528, 0.7713], ["O", 0.6557, 0.8121, 0.9623], ["O", 0.0482, 0.6462, 0.8303], ["P", 0.1753, 0.5772, 0.7542], ["O", 0.3274, 0.3609, 0.8772], ["Be", 0.0875, 0.4439, 0.9424], ["O", 0.1475, 0.3566, 0.9626], ["P", 0.4963, 0.3349, 0.9528], ["P", 0.0499, 0.3178, 0.832], ["O", 0.1865, 0.3309, 0.6365], ["O", 0.7726, 0.2844, 0.6747], ["O", 0.9576, 0.3842, 0.8202], ["P", 0.8446, 0.1731, 0.9315], ["O", 0.1395, 0.5762, 0.7867], ["O", 0.13, 0.8115, 0.6353], ["O", 0.3655, 0.6849, 0.9664], ["Be", 0.4979, 0.8257, 0.9545], ["O", 0.3442, 0.6856, 0.7527], ["O", 0.8999, 0.7025, 0.7387], ["O", 0.3623, 0.1986, 0.9656], ["O", 0.1628, 0.8071, 0.9633], ["O", 0.6342, 0.3335, 0.9638], ["O", 0.3311, 0.1842, 0.6351], ["O", 0.0522, 0.7612, 0.6936], ["O", 0.3175, 0.2915, 0.732], ["O", 0.879, 0.5032, 0.7089], ["O", 0.5057, 0.0024, 0.6361], ["O", 0.7989, 0.6613, 0.6356], ["Be", 0.314, 0.4415, 0.807], ["O", 0.6227, 0.3247, 0.635], ["Be", 0.0984, 0.7929, 0.8502], ["O", 0.365, 0.6138, 0.8834], ["O", 0.9613, 0.7553, 0.8721], ["Be", 0.7403, 0.7404, 0.9451], ["Be", 0.7227, 0.8264, 0.7955], ["O", 0.8655, 0.925, 0.8699], ["P", 0.6603, 0.6577, 0.6474], ["O", 0.6399, 0.263, 0.7243], ["Be", 0.1754, 0.4027, 0.6681], ["Be", 0.4972, 0.6074, 0.6963], ["P", 0.1994, 0.9735, 0.7938], ["Be", 0.3202, 0.6807, 0.909], ["O", 0.5671, 0.7453, 0.7809], ["O", 0.2529, 0.8415, 0.8653], ["O", 0.5007, 0.473, 0.9659], ["P", 0.317, 0.4848, 0.8642], ["O", 0.8757, 0.5145, 0.786], ["O", 0.133, 0.9287, 0.8232], ["O", 0.9631, 0.4452, 0.637], ["O", 0.3702, 0.4835, 0.774], ["O", 0.6965, 0.0899, 0.9158], ["O", 0.7308, 0.9253, 0.8201], ["P", 0.4005, 0.9454, 0.8517], ["Be", 0.5979, 0.9479, 0.8185], ["Be", 0.1689, 0.1612, 0.6486], ["O", 0.367, 0.0881, 0.7274], ["O", 0.9484, 0.1694, 0.8425], ["Be", 0.1288, 0.6648, 0.9487], ["O", 0.5297, 0.9875, 0.8759], ["O", 0.0322, 0.0302, 0.6354], ["P", 0.5174, 0.1072, 0.7228], ["O", 0.0169, 0.5146, 0.9648], ["O", 0.3894, 0.5233, 0.834], ["O", 0.4975, 0.2186, 0.7757], ["O", 0.6643, 0.7973, 0.6353], ["O", 0.1883, 0.5582, 0.6756], ["Be", 0.465, 0.9702, 0.6671], ["O", 0.5367, 0.0288, 0.751], ["Be", 0.758, 0.3496, 0.7027], ["O", 0.1474, 0.432, 0.7427], ["O", 0.3084, 0.8262, 0.673], ["O", 0.1907, 0.1731, 0.6836], ["Be", 0.1511, 0.8043, 0.6666]]}, "definitions": "The barrier for holes is the channel's valence edge less the insulator's, and that for electrons is the insulator's conduction edge less the channel's. By our own rule, the glass's valence edge passes over one filled level for every 20 anions, which in oxides usually puts it 0.2 to 0.7 eV under the highest, and with nitrogen can put it further. Its conduction edge passes over up to as many empty levels that are spread over fewer than ten atoms.", "run_times": ["r²SCAN and HSE06 on the channel's crystal (8 atoms): 8 s on 16 vCPUs (Intel Xeon).", "melt, quench and vibrations of the glass with PET-MAD, 6 runs (121 atoms): 2,097 to 3,179 s each on 4 vCPUs (AMD EPYC).", "r²SCAN relaxation of the glass in the DFT code, 6 runs (121 atoms): 246 to 462 s each on 16 vCPUs (Intel Xeon).", "levels of the glass in the DFT code, once with HSE06 and twice with dielectric-dependent PBE0, 6 runs (121 atoms): 298 to 713 s each on 16 vCPUs (Intel Xeon).", "melt and quench of the insulator on the channel with PET-MAD, 10 runs (290 atoms): 1,028 to 1,959 s each on 16 vCPUs (AMD EPYC, Intel Xeon).", "r²SCAN relaxation of the stack in the DFT code, 10 runs (386 atoms): 204 to 654 s each on 16 vCPUs (Intel Xeon)."]}